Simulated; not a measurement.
{"formula": "BaAlGe", "space_group": "P-6m2", "property": "electron–phonon coupling and superconductivity", "method": {"name": "An attempt at harmonic phonons and their coupling to the electrons by linear response in r²SCAN, without spin–orbit coupling", "program": "dft", "known_error": "In our tests, several metals that have been made had an imaginary phonon in PBEsol, and of the 48 that didn't, three had one in r²SCAN."}, "structure": {"cell": {"a": 4.352, "c": 5.206}, "sites": [["Ba", "1a", 0, 0, 0], ["Al", "1d", "1/3", "2/3", 0.5], ["Ge", "1f", "2/3", "1/3", 0.5]], "relaxed_in": "r²SCAN", "starting_structure": "a calculated one from the Materials Project"}, "values": {"electron_phonon_coupling_lambda": null, "superconducting_temperature_K": null}, "measured": ["The measured superconducting critical temperature is 6.3 K, by magnetic susceptibility, on a pressed powder (Kranak, thesis, 2011)."], "ground_state": {"method": "r²SCAN", "program": "dft", "energy_above_hull_meV_per_atom": 0, "magnetic_order": "none"}, "notes_on_the_results": {"notes": ["No value is given. In r²SCAN it has an imaginary harmonic phonon, of 2.6i meV at q = (0.25, 0, 0.5) in the reciprocal axes of the cell that is given, but the energy's curvature along that mode is only −0.068 eV/Å². That is small enough to be an error of the meshes or the functional. In that phonon, Al has 64% of the atoms' mean square displacement and Ge 35%. That displacement is 100% along c. Of the mean square motion between Al and its nearest neighbours (Ge), nearly all is across the bonds. The run stops at the first phonon past about 2.5i meV, so any that it hadn't reached may be more strongly imaginary. There were 4 runs, in which the phonons' mesh, the k-points and the Fermi surface's mesh stood for supercells of the following widths. At 13, 39 and 96 Å, some phonons came out imaginary between the calculated wavevectors. At 16, 47 and 125 Å, a calculated phonon was imaginary, at 1.4i meV. At 17, 35 and 113 Å, a calculated phonon was imaginary, at 2.2i meV. At 17, 52 and 113 Å, a calculated phonon was imaginary, at 2.6i meV."]}, "run_times": {"this_property": ["r²SCAN single point (3 atoms, 135 k-points): 4 s on 4 vCPUs (AMD EPYC 9R45).", "r²SCAN relaxation, 2 runs (3 atoms, 3 steps): 4 s (567 k-points) and 18 s (2,925 k-points) on 4 vCPUs.", "r²SCAN DFPT electron–phonon coupling with its ground state, Boltzmann resistivity and Eliashberg equations, stopped early after an imaginary phonon, 3 runs (3 atoms): from 8.6 min (9×9×9 k-mesh, 3×3×3 q-mesh) to 14 min (1,296 k-points, 48-point q-mesh) on 16 vCPUs (AMD EPYC), summing to 33 min.", "r²SCAN DFPT electron–phonon coupling with its ground state, Boltzmann resistivity and Eliashberg equations, stopped early after an imaginary phonon (3 atoms, 12×12×12 k-mesh, 4×4×4 q-mesh): 9.6 min on 60 vCPUs (AMD EPYC).", "Together these used 18 vCPU-hours."]}}